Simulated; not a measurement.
{"formula": "Sr3Lu4O9", "space_group": "R32", "property": "Seebeck coefficient against doping and temperature", "of": {"carriers": "electrons"}, "method": {"name": "Boltzmann equation at a constant relaxation time, on r²SCAN's bands with spin–orbit coupling", "program": "The DFT code and BoltzTraP2 26.3.1", "known_error": "In our only tests with gaps over 1 eV in r²SCAN, on three oxides and TiCoSb, whose gaps reach 2.2 eV, it fell short of all 14 measured coefficients, typically by a third. Our checks add no k-points between the lines that a note describes, so a value can occasionally be off by several times what they show, above all where many bands cross near an edge, as in a supercell."}, "notes": ["Each mass is that of one parabolic band with as many electrons and the same conductivity or Seebeck coefficient.", "The values without an axis are for grains of all orientations side by side.", "While one sign of carrier conducts, the coefficient depends on how the relaxation time changes with energy, and not on its length. The second set of values has scattering in proportion to the density of states, which in doped crystals missed measurements by more, nearly always falling short, and sometimes had the wrong sign.", "The highest power factor is sought among the dopings of 10¹⁷ to 10²¹ per cm³ that give the coefficient the carriers' own sign, and leave the Fermi level within 0.5 eV of the gap.", "Doping only moves the Fermi level in the static crystal's bands, which is crude at 10²¹ per cm³. Phonon drag and polarons are left out, and whether the crystal can be so doped or so heated isn't calculated.", "The remaining notes are on the crystal's structure and ground state.", "The gap in r²SCAN is typically 20 to 30% too narrow, by our tests."], "caution": "Some of these results are doubtful; see the notes after them.", "structure": {"cell": {"a": 5.865, "c": 24.673}, "sites": [["Sr", "3a", 0, 0, 0], ["Sr", "6c", 0, 0, 0.4133], ["Lu", "6c", 0, 0, 0.1558], ["Lu", "6c", 0, 0, 0.2816], ["O", "9d", 0.5832, 0, 0], ["O", "18f", 0.0135, 0.4187, 0.4435]], "relaxed_in": "r²SCAN", "starting_structure": "a calculated one from the Open Quantum Materials Database"}, "values": {"net_doping_per_cm3": [1e+18, 1e+19, 1e+20, 1e+21], "seebeck_coefficient_microvolt_per_K": {"300 K": [-398, -208, -67, null], "600 K": [-490, -294, -121, -10], "900 K": [-544, -347, -163, -24]}, "seebeck_coefficient_with_scattering_by_density_of_states_microvolt_per_K": {"300 K": [-350, -164, -36, null], "600 K": [-436, -242, -73, 46], "900 K": [-487, -290, -108, 34]}, "seebeck_coefficient_by_axis_microvolt_per_K": {"a": {"300 K": [-398, -208, -67, null], "600 K": [-490, -294, -121, -9], "900 K": [-544, -347, -163, -23]}, "c": {"300 K": [-398, -208, -67, null], "600 K": [-489, -294, -121, -11], "900 K": [-544, -347, -163, -25]}}, "conductivity_over_relaxation_time_1e18_per_ohm_m_s": {"300 K": [0.056, 0.56, 5.0, null], "600 K": [0.052, 0.51, 4.7, 19], "900 K": [0.045, 0.45, 4.0, 16]}, "conductivity_over_relaxation_time_by_axis_1e18_per_ohm_m_s": {"a": {"300 K": [0.054, 0.53, 4.7, null], "600 K": [0.049, 0.49, 4.4, 18], "900 K": [0.043, 0.43, 3.8, 15]}, "c": {"300 K": [0.062, 0.61, 5.5, null], "600 K": [0.057, 0.57, 5.1, 21], "900 K": [0.05, 0.49, 4.4, 18]}}, "fermi_level_above_the_conduction_band_bottom_eV": {"300 K": [-0.05, 0.02, 0.15, null], "600 K": [-0.17, -0.04, 0.13, 0.46], "900 K": [-0.31, -0.12, 0.09, 0.41]}, "conductivity_mass_in_electron_masses": {"300 K": [0.5, 0.51, 0.56, null], "600 K": [0.54, 0.55, 0.6, 1.5], "900 K": [0.62, 0.63, 0.7, 1.7]}, "seebeck_mass_in_electron_masses": {"300 K": [0.48, 0.48, 0.49, null], "600 K": [0.48, 0.49, 0.49, 0.16], "900 K": [0.49, 0.49, 0.49, 0.27]}, "highest_power_factor_over_relaxation_time_1e10_W_per_m_K2_s": {"300 K": 2.8, "600 K": 7.0, "900 K": 11}, "doping_at_that_power_factor_per_cm3": {"300 K": 3e+19, "600 K": 7e+19, "900 K": 1e+20}, "seebeck_coefficient_at_that_power_factor_microvolt_per_K": {"300 K": -136, "600 K": -146, "900 K": -163}, "gap_of_these_bands_eV": 3.34}, "ground_state": {"method": "r²SCAN", "program": "dft", "energy_above_hull_meV_per_atom": 68, "magnetic_order": "none"}, "notes_on_the_results": {"notes": ["The bands have a gap of 3.34 eV, against a gap of 3.52 eV without spin–orbit coupling.", "Within 0.3 eV of their bottom, the conduction bands have minima at Γ (one valley).", "The sums count the calculated bands' states within 1.2 eV of the band edges, with BoltzTraP2's limit on the Fermi function's argument (fd._FD_XMAX) set to 60. For the second set, our script finds the mean squared velocity at each energy in bins of 0.005 meV, on up to eight randomly shifted k-meshes.", "BoltzTraP2 interpolated the bands from 214 k-points that symmetry leaves distinct, and misses further points near the edges by about 1 meV. The crystal's lattice planes lie up to 8.2 Å apart, so each k-point near a band edge was put on a line of 16 across the zone, at right angles to those planes. As a check, the sums were repeated with lines of half as many, and with a Fourier series that is smoother from one line to the next, each time with other random shifts. That changes the given tables of Seebeck coefficients and conductivities by 1% or less, with a coefficient's size taken as at least 86 μV/K and at most 500.", "A null Seebeck coefficient at one doping is where the Fermi level would lie over 0.5 eV beyond the gap, which wasn't calculated.", "The remaining notes are on the crystal's structure and ground state.", "Another structure of this formula, one built by analogy with a form of Ba₃Lu₄O₉, in space group R3, lies 15 meV per atom below the crystal."]}, "run_times": {"this_property": ["r²SCAN+SOC single point with band energies, 3 runs (16 atoms, 49 k-points): from 18 s (bands at 12 k-points) to 29 s (bands at 28 k-points) on 16 vCPUs (AMD EPYC), summing to 66 s.", "r²SCAN+SOC single point with band energies (16 atoms, 49 k-points, bands at 164 k-points): 1.9 min on 16 vCPUs (Intel Xeon).", "BoltzTraP2, band interpolation and Boltzmann transport, 3 runs (16 atoms, 38 bands): from 48 s to 63 s (both of those: 214 irreducible k-points) on 4 vCPUs (AMD EPYC), summing to 2.8 min.", "BoltzTraP2, band interpolation and search for valleys (16 atoms, 38 bands, 56 irreducible k-points): 2 s on 4 vCPUs (AMD EPYC).", "Together these used 58 vCPU-minutes."]}}